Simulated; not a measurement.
{"formula": "K4TlLa3S8", "space_group": "R-3m", "property": "relaxed structure and formation energy", "method": {"name": "r²SCAN+rVV10", "program": "dft"}, "notes": ["A learned potential took the relaxation's first steps, and DFT finished it. No distortion of lower symmetry was looked for, except any that an order of spins or orbitals brings, so the crystal may be unstable against one.", "The values with spin–orbit coupling rest on a further run, with no atom moved. All the others leave it out.", "The hull is built from a list of measured and predicted phases of these elements, in the same method. Most of those were relaxed by a learned potential and then loosely by DFT, which in a few left the potential's cell as it was.", "Without spin–orbit coupling, which lowers free atoms of Tl, Pb, Bi and Po, the cohesive energy is too high.", "A label such as K1 counts that element's sites, in the structure's order.", "Our list of phases has no other structure of this formula, so none was compared.", "Without spin–orbit coupling, a narrow gap in r²SCAN+rVV10 of a compound of Sb, Te, Hg or Tl can be too wide as well as too narrow."], "caution": "Some of these results are doubtful; see the notes after them.", "values": {"formation_energy_eV_per_atom": -1.805, "energy_above_hull_meV_per_atom": 47, "cohesive_energy_eV_per_atom": 4.51, "band_gap_eV": 0.74, "density_g_per_cm3": 3.85, "volume_Å3_per_atom": 27.88, "magnetic_order": "none", "formation_energy_with_spin_orbit_eV_per_atom": -1.801, "band_gap_with_spin_orbit_eV": 0.71, "dimensions_of_bonding": 3, "is_polar": false, "nearest_neighbours_Å": {"Tl–S": 2.82, "La–S": 2.88, "K–S": 3.18}, "neighbours": {"K1": "6 S at 3.26 Å [KS₆ octahedron, angles 83 to 97°]", "K2": "6 S (4 at 3.18 and 2 at 3.21 Å) [KS₆ octahedron, angles 80 to 100°]", "Tl": "6 S at 2.82 Å [TlS₆ octahedron]", "La": "6 S (2 at 2.88 and 4 at 2.91 Å) [LaS₆ octahedron, angles 84 to 96°]", "S1": "3 La at 2.88 Å and 3 K at 3.21 Å", "S2": "1 Tl at 2.82 Å, 2 La at 2.91 Å and 3 K (2 at 3.18 and 1 at 3.26 Å)"}, "lowest_mixture_of_other_formulas": [{"formula": "KLaS2", "space_group": "R-3m", "share_of_atoms": 0.75, "formation_energy_eV_per_atom": -2.205, "structure_is_from": "the Materials Project"}, {"formula": "KTlS2", "space_group": "I4/mcm", "share_of_atoms": 0.25, "formation_energy_eV_per_atom": -0.794, "structure_is_by_analogy": true}], "energy_above_that_mixture_meV_per_atom": 47}, "structure": {"cell": {"a": 8.396, "c": 21.927}, "sites": [["K", "3a", 0, 0, 0], ["K", "9e", 0.5, 0, 0], ["Tl", "3b", 0, 0, 0.5], ["La", "9d", 0.5, 0, 0.5], ["S", "6c", 0, 0, 0.2376], ["S", "18h", 0.1621, 0.8379, 0.5708]], "relaxed_in": "r²SCAN+rVV10", "before_relaxation": {"source": "a calculated one from the Alexandria database", "space_group": "R-3m", "cell": {"a": 8.465, "c": 22.265}, "sites": [["K", "3a", 0, 0, 0], ["K", "9e", 0.5, 0, 0], ["Tl", "3b", 0, 0, 0.5], ["La", "9d", 0.5, 0, 0.5], ["S", "6c", 0, 0, 0.2359], ["S", "18h", 0.1636, 0.8364, 0.5699]]}}, "notes_on_the_results": {"notes": ["Through its 6 S, Tl shares edges with 6 La. Through its 6 S, La shares edges with 2 Tl and 4 La. That count leaves out K.", "The formation energy is relative to bcc K, hcp Tl, double hcp La and orthorhombic S₈.", "No moments survive from a start with parallel spins.", "Whether the band gap is direct is left open, since the calculated cell is nearly 4 copies of a smaller one, whose bands it folds together."], "on_the_method": {"known_error": "On compounds with a large volume per atom in our tests, it missed measured formation enthalpies by 0.06 eV per atom and volumes by 1.7% on average. Its competing phases and elements may have used any of our builds. Put on one zero, their energies agreed within 0.13 meV per atom in nine of ten, but about one magnetic run in fifty ended in another state."}}, "run_times": {"relaxation_and_ground_state": ["The learned potential PET-MAD, first guess at the structure, which DFT may not use (16 atoms): 8 s on 4 vCPUs (AMD EPYC).", "r²SCAN+rVV10 single point, 3 runs (16 atoms): from 11 s (3×3×3 k-mesh) to 24 s (3×3×3 k-mesh, spin-polarised) on 4 vCPUs (Intel Xeon), summing to 55 s.", "r²SCAN+rVV10 single point (16 atoms, 128 k-points): 7 s on 16 vCPUs (Intel Xeon).", "r²SCAN+rVV10 relaxation (16 atoms, 50 k-points, 5 steps): 13 s on 16 vCPUs (Intel Xeon).", "r²SCAN+rVV10 single point with band energies (16 atoms, 4×4×4 k-mesh, bands at 50 k-points): 14 s on 16 vCPUs (Intel Xeon).", "r²SCAN+rVV10 single point with band energies (16 atoms, 4×4×4 k-mesh, bands at 3 k-points): 16 s on 4 vCPUs (Intel Xeon).", "r²SCAN+rVV10+SOC single point with band energies (16 atoms, 3×3×3 k-mesh, bands at 8 k-points): 6 s on 16 vCPUs (AMD EPYC).", "Together these used 16 vCPU-minutes."]}}